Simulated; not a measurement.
{"formula": "NaAl11O17", "space_group": "P6_3/mmc", "property": "relaxed structure and ground state", "method": {"name": "rev-vdW-DF2", "program": "VASP 6.6.1", "in_general": "The crystal is relaxed with density functional theory in VASP, a plane-wave PAW code, using rev-vdW-DF2, a nonlocal van der Waals functional, with spin. DFT starts from a learned potential's guess (PET-MAD or PET-OMat) where that lies near the starting structure, and from the starting structure too where the guess goes far. A few collinear magnetic orders are tried wherever a moment survives, and the relaxation keeps the starting symmetry unless such an order lowers it. All this is at 0 K, for perfectly ordered crystals, without zero-point energy, spin–orbit coupling or a Hubbard U. VASP gives the energies, forces and stresses, and our own optimiser moves the atoms and the cell, with the stress corrected for the finite cutoff.", "caveats": ["Real β-alumina has extra Na and O, disordered in its conducting planes. This is the ideal NaAl₁₁O₁₇."]}, "structure": {"cell": {"a": 5.632, "c": 22.71}, "sites": [["Na", "2c", "1/3", "2/3", 0.25], ["Al", "2a", 0, 0, 0], ["Al", "4f", "1/3", "2/3", 0.5248], ["Al", "4f", "1/3", "2/3", 0.6754], ["Al", "12k", 0.1674, 0.3348, 0.1068], ["O", "2d", "1/3", "2/3", 0.75], ["O", "4e", 0, 0, 0.1416], ["O", "4f", "1/3", "2/3", 0.0554], ["O", "12k", 0.157, 0.314, 0.5499], ["O", "12k", 0.4967, 0.9934, 0.146]], "relaxed_in": "rev-vdW-DF2", "starting_structure": "a calculated one from the Materials Project", "before_relaxation": {"space_group": "P6_3/mmc", "cell": {"a": 5.591, "c": 22.546}, "sites": [["Na", "2c", "1/3", "2/3", 0.25], ["Al", "2a", 0, 0, 0], ["Al", "4f", "1/3", "2/3", 0.525], ["Al", "4f", "1/3", "2/3", 0.6754], ["Al", "12k", 0.1675, 0.335, 0.1068], ["O", "2d", "1/3", "2/3", 0.75], ["O", "4e", 0, 0, 0.1415], ["O", "4f", "1/3", "2/3", 0.0554], ["O", "12k", 0.1571, 0.3142, 0.5499], ["O", "12k", 0.4968, 0.9936, 0.1459]]}}, "values": {"volume_Å3_per_atom": 10.76, "density_g_per_cm3": 3.15, "formation_energy_eV_per_atom": -3.13, "band_gap_eV": 4.48, "least_direct_gap_eV": 4.48, "magnetic_order": "none"}, "notes_on_the_results": {"notes": ["Relaxed NaAl₁₁O₁₇: space group P6_3/mmc, 58 atoms in the primitive cell, 10.76 Å³ per atom, 3.15 g/cm³", "Neighbours: Na has 9 O (6 at 2.85 and 3 at 3.25 Å). Al1 and Al4 have 6 O at 1.81 to 2.05 Å [AlO₆ octahedron, uneven bonds, angles 81 to 101°]. Al2 has 4 O (3 at 1.81 and 1 at 1.82 Å) [AlO₄ tetrahedron]. Al3 has 4 O (1 at 1.69 and 3 at 1.79 Å) [AlO₄ tetrahedron]. O1 has 2 Al at 1.69 Å (180° apart) and 3 Na at 3.25 Å. O2 has 3 Al at 1.81 Å. O3 and O4 have 4 Al at 1.81 to 2.05 Å. O5 has 3 Al (1 at 1.79 and 2 at 1.84 Å) and 1 Na at 2.85 Å. The shortest Al–Al distance is 2.80 Å and Na–Al 3.63 Å.", "Formation energy: −3.130 eV per atom, from bcc Na (space group Im-3m), fcc Al (space group Fm-3m) and O₂ molecules.", "Magnetism: no moments survive from a start with parallel spins.", "Band gap (rev-vdW-DF2): 4.48 eV, direct, at Γ."]}, "run_times": {"this_calculation": ["The learned potential PET-MAD, first guess at the structure, which DFT may not use (58 atoms): 25 s on 4 vCPUs (AMD EPYC).", "VASP, rev-vdW-DF2 single point (58 atoms, 16 k-points, spin-polarised, light settings): 3.4 min on 32 vCPUs (AMD EPYC).", "The learned potential PET-OMat, finite-difference Hessian to precondition DFT's relaxation, 2 runs (58 atoms): 12 to 18 s each on 4 vCPUs (AMD EPYC).", "VASP, rev-vdW-DF2 relaxation, 2 runs (58 atoms, 3 steps): 7.8 min (16 k-points) and 18 min (54 k-points) on 32 vCPUs (AMD EPYC).", "VASP, rev-vdW-DF2 single point with band energies (58 atoms, 16 k-points, bands at 31 k-points): 6.2 min on 32 vCPUs (Intel Xeon).", "Together these used 19 vCPU-hours."]}}